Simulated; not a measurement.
{"formula": "FeTiTe", "space_group": "F-43m", "property": "Pockels effect", "method": {"name": "r²SCAN perturbation theory for χ⁽²⁾, the Raman tensors, the Born charges and the vibrations at Γ, in a clamped cell at 0 K and at low optical frequency", "program": "The DFT code, with our own scripts for combining those by Veithen, Gonze and Ghosez's formula", "known_error": "In our tests on three crystals whose gaps in r²SCAN are under 1.5 eV, CdSe's r was 0.9 times the measured one, GaAs's 1.4 times, and CuCl's had the wrong sign."}, "notes": ["r is in Voigt's notation, with x, y and z along a, b and c. Symmetry gives the entries that aren't listed, and all change sign in the inverted crystal.", "Each largest value is over all polarisations of the light and directions of the field. The field's sense, which isn't given, is the one that makes r positive, and its parts' signs follow that.", "A field E changes the refractive index n by −n³rE/2.", "A direction in square brackets is a lattice vector's.", "The values leave out spin–orbit coupling.", "The remaining notes are on the crystal's structure and ground state.", "The gap in r²SCAN is typically 20 to 30% too narrow, by our tests.", "r²SCAN puts the magnetic metals Cr, Fe and Co too low in energy beside many of their compounds, so this crystal's energy above the hull may be too high."], "structure": {"cell": {"a": 5.844}, "sites": [["Fe", "4a", 0, 0, 0], ["Ti", "4c", 0.25, 0.25, 0.25], ["Te", "4d", 0.75, 0.75, 0.75]], "relaxed_in": "r²SCAN", "starting_structure": "a calculated one from the Materials Project"}, "values": {"largest_r_pm_per_V": 1.89, "largest_n3r_pm_per_V": 159, "largest_n3r_over_the_permittivity_along_the_field_pm_per_V": 4.5, "of_the_largest_r": {"light_polarised": "along [111]", "field": "along [111]", "electrons_part_pm_per_V": 0.5, "ions_part_pm_per_V": 1.39, "clamped_permittivity_along_the_field": 35.4, "vibrations_that_give_most": [{"frequency_cm-1": 268, "part_pm_per_V": 1.47, "kinetic_energy": "67% on Fe and 28% on Ti"}]}, "r_pm_per_V": {"r41": 1.63}, "electrons_parts_pm_per_V": {"r41": 0.43}, "ions_parts_pm_per_V": {"r41": 1.2}, "refractive_index": 4.384}, "ground_state": {"method": "r²SCAN", "program": "dft", "energy_above_hull_meV_per_atom": 150, "magnetic_order": "none"}, "notes_on_the_results": {"notes": ["The electrons' response keeps r²SCAN's own gap, which is about 1.3 eV on its k-mesh, though a mesh can miss the band edges. The cell is clamped, as above its acoustic resonances, so the part that a piezoelectric strain adds is left out.", "The product n³r is largest for about the same light and field as r.", "The ratio of n³r to the clamped permittivity along the field is largest for about the same light and field as r."]}, "run_times": {"this_property": ["r²SCAN DFPT Raman tensors and χ⁽²⁾ with their ground state (3 atoms, 6×6×6 k-mesh, further k-points of its own for the field's response): 13 s on 16 vCPUs (AMD EPYC).", "r²SCAN DFPT Γ-point phonons, permittivity and Born charges with their ground state (3 atoms, 7×7×7 k-mesh, further k-points of its own for the field's response): 13 s on 4 vCPUs (AMD EPYC).", "Together these used 4.3 vCPU-minutes."]}}